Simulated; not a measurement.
{"formula": "CoSeO3·2H2O", "space_group": "P2_1/c", "property": "dielectric response", "method": {"name": "r²SCAN+U (U = 2.3 eV on Co) finite displacements for the vibrations and the Born charges, by forces and Berry phases, and HSE06 perturbation theory for the electronic permittivity, at 0 K, in its magnetic order", "program": "dft", "known_error": "In our tests of this method on magnetic insulators in which HSE06 gave a value, most of them with a U, the electronic permittivity was typically 5% from the measured one (12 crystals, whose mean errors reached 10%), and the static one typically 7% (15, many measured at room temperature, whose mean errors reached 21%), but no tested crystal was molecular or hydrogen-bonded."}, "notes": ["Perturbation theory here doesn't take r²SCAN with spin, so the electronic permittivity is HSE06's, on the same structure.", "Harmonic stretches of bonds to H lie several per cent above the real ones.", "Any group that turns in the real crystal, and would add to the static permittivity, is held here in one orientation.", "The indices and the reflectance, at normal incidence, hold well below the gap and above the vibrations, and the polarisability is by Clausius and Mossotti's relation. A single permittivity is a mean over directions, and the single index and the reflectance follow from the mean electronic permittivity. The principal indices are listed lowest first, and the birefringence is their spread.", "Tensors have x along a and y in the plane of a and b, and a Born tensor is that of the atom at its site's listed position, with a row for each direction of the field. An element's sites are numbered in the structure's order.", "The listed frequencies are harmonic, at Γ and transverse, with each degenerate set given once. Stability away from Γ wasn't calculated.", "The remaining notes are on the crystal's structure and ground state.", "In our tests on oxides, the gap in r²SCAN with a U missed measured ones by 0.5 eV on average, and was about as often too wide as too narrow.", "r²SCAN+U can choose the wrong magnetic order, or give one to a crystal that really has none."], "structure": {"cell": {"a": 6.511, "b": 8.72, "c": 9.29, "beta": 125.73}, "sites": [["Co", "4e", 0.1729, 0.1357, 0.0219], ["H", "4e", 0.0917, 0.1285, 0.6476], ["H", "4e", 0.3081, 0.0692, 0.629], ["H", "4e", 0.3057, 0.5173, 0.8009], ["H", "4e", 0.4344, 0.1462, 0.3775], ["Se", "4e", 0.2296, 0.656, 0.3372], ["O", "4e", 0.0841, 0.6694, 0.7649], ["O", "4e", 0.1412, 0.5963, 0.4706], ["O", "4e", 0.1662, 0.1396, 0.582], ["O", "4e", 0.4098, 0.0618, 0.2967], ["O", "4e", 0.4654, 0.2046, 0.0041]], "relaxed_in": "r²SCAN+U (U = 2.3 eV on Co)", "starting_structure": "a measured one from the Crystallography Open Database"}, "values": {"static_permittivity": 6.31, "electronic_permittivity": 2.93, "ionic_permittivity": 3.38, "refractive_index": 1.71, "principal_refractive_indices": [1.665, 1.717, 1.754], "birefringence": 0.089, "reflectance_below_the_gap": 0.069, "electronic_polarisability_Å3_per_formula_unit": 10.0, "static_permittivity_tensor": [[6.44, 0, 0.87], [0, 6.78, 0], [0.87, 0, 5.7]], "electronic_permittivity_tensor": [[3.07, 0, 0.05], [0, 2.95, 0], [0.05, 0, 2.78]], "born_charges_e": [{"site": "Co", "mean": 2.3, "tensor": [[2.48, 0.01, 0.09], [-0.08, 2.24, -0.25], [0.03, 0.07, 2.17]]}, {"site": "H1", "mean": 0.62, "tensor": [[1.02, -0.09, -0.28], [-0.25, 0.41, 0.12], [-0.16, 0.04, 0.42]]}, {"site": "H2", "mean": 0.58, "tensor": [[0.71, -0.19, 0.1], [-0.27, 0.63, -0.09], [0.15, -0.09, 0.4]]}, {"site": "H3", "mean": 0.62, "tensor": [[0.59, -0.4, 0.1], [-0.46, 0.92, -0.04], [0.02, 0.09, 0.34]]}, {"site": "H4", "mean": 0.69, "tensor": [[0.24, -0.03, 0.01], [-0.2, 1.01, 0.56], [-0.16, 0.66, 0.82]]}, {"site": "Se", "mean": 2.57, "tensor": [[2.87, 0.38, 0.42], [0.38, 2.5, -0.8], [0.4, -0.84, 2.35]]}, {"site": "O1", "mean": -1.69, "tensor": [[-1.36, -0.27, -0.14], [-0.33, -2.18, -0.47], [-0.29, -1.02, -1.53]]}, {"site": "O2", "mean": -1.66, "tensor": [[-2.18, -0.34, 0.74], [-0.69, -1.6, 0.61], [0.52, 0.29, -1.21]]}, {"site": "O3", "mean": -1.14, "tensor": [[-1.28, -0.01, 0.11], [0.17, -1.24, 0.05], [-0.01, 0.11, -0.9]]}, {"site": "O4", "mean": -1.27, "tensor": [[-0.97, -0.08, -0.11], [0, -1.48, -0.14], [0.03, -0.11, -1.35]]}, {"site": "O5", "mean": -1.61, "tensor": [[-2.12, 0.19, -1.02], [-0.07, -1.19, 0.29], [-0.51, 0.41, -1.51]]}], "infrared_active_frequencies_cm-1": [73, 107, 117, 120, 128, 139, 148, 149, 159, 166, 178, 180, 186, 187, 214, 226, 233, 248, 255, 259, 272, 283, 310, 321, 328, 356, 357, 389, 391, 452, 453, 482, 486, 560, 562, 646, 655, 667, 676, 701, 711, 727, 755, 794, 801, 815, 829, 875, 898, 976, 979, 1608, 1611, 1644, 1649, 3122, 3133, 3361, 3371, 3395, 3405, 3552, 3563], "permittivity_that_each_adds": [0.08, 0.01, 0.0, 0.02, 0.0, 0.1, 0.01, 0.13, 0.12, 0.29, 0.22, 0.04, 0.01, 0.03, 0.13, 0.07, 0.13, 0.05, 0.08, 0.02, 0.24, 0.01, 0.1, 0.1, 0.11, 0.01, 0.0, 0.0, 0.01, 0.04, 0.01, 0.11, 0.17, 0.09, 0.06, 0.15, 0.01, 0.12, 0.11, 0.12, 0.05, 0.0, 0.01, 0.01, 0.03, 0.01, 0.01, 0.05, 0.0, 0.0, 0.0, 0.0, 0.01, 0.0, 0.0, 0.02, 0.02, 0.01, 0.02, 0.0, 0.0, 0.01, 0.01], "other_optical_frequencies_cm-1": [75, 92, 92, 107, 117, 119, 127, 141, 146, 147, 161, 164, 168, 180, 182, 184, 191, 196, 223, 236, 252, 253, 259, 263, 290, 297, 322, 324, 364, 368, 413, 414, 436, 439, 485, 486, 576, 586, 645, 650, 683, 708, 710, 732, 739, 765, 800, 804, 815, 837, 922, 929, 965, 966, 1618, 1629, 1648, 1649, 3116, 3138, 3360, 3364, 3398, 3404, 3555, 3563], "highest_polar_longitudinal_frequency_cm-1": 3577}, "measured": ["Measured: refractive index 1.728 (cobaltomenite, at 589 nm, single value for biaxial crystal)."], "ground_state": {"method": "r²SCAN+U", "program": "dft", "energy_above_hull_meV_per_atom": 0, "magnetic_order": "antiferromagnetic"}, "notes_on_the_results": {"notes": ["Of the 3.38 that the ions add to the mean permittivity, 0.29 comes from the vibration at 166 cm⁻¹ (kinetic energy 44% Co, 34% O and 19% Se). The lowest vibration that adds 0.1 or more is at 149 cm⁻¹ (80% O and 12% Se), and adds 0.13. The polar vibrations' mean frequency, weighted by what each adds and taken over inverse squares, is 242 cm⁻¹. That leaves out those under 120 cm⁻¹, which together add only 0.09.", "The lowest optical vibration's kinetic energy is 36% Co, 35% O and 28% Se, and the highest one's 93% H.", "The structure's symmetry forbids piezoelectricity.", "A comparison in PBEsol, with a U of 3.32 eV on Co, on the crystal relaxed again, gave no result. One of its runs stopped before its end. That relaxation, and any run in PBEsol with phonons or Berry phases, count in this record's times, but not in its values."]}, "run_times": {"this_property": ["r²SCAN+U finite-difference Γ-point phonons with their ground state (88 atoms, 18 k-points, spin-polarised): 2.6 h on 16 vCPUs (Intel Xeon).", "r²SCAN+U single point with Berry-phase polarisation, 67 runs (88 atoms, 3×3×3 k-mesh, spin-polarised): 52 s to 6.6 min each on 16 vCPUs, summing to 3.2 h.", "HSE06 single point (88 atoms, 4 k-points, spin-polarised): 3.0 min on 16 vCPUs (Intel Xeon).", "HSE06 DFPT permittivity and Born charges with their ground state (88 atoms, 4 k-points, further k-points of its own for the field's response, spin-polarised): 24 min on 32 vCPUs (Intel Xeon).", "PBEsol+U single point, 3 runs (88 atoms, spin-polarised): from 18 s to 36 s (both of those: 18 k-points) on 16 vCPUs, summing to 84 s.", "PBEsol+U search for the lowest filling of the orbitals (88 atoms, 6 k-points, spin-polarised, light settings): 4.7 min on 16 vCPUs (Intel Xeon).", "PBEsol+U relaxation (88 atoms, 18 k-points, spin-polarised, 9 steps): 2.1 min on 16 vCPUs (Intel Xeon).", "PBEsol+U single point with band energies, 2 runs (88 atoms, 54 k-points, spin-polarised): 77 s (bands at 23 k-points) and 95 s (bands at 60 k-points) on 16 vCPUs.", "PBEsol+U DFPT Γ-point phonons, permittivity and Born charges with their ground state, unfinished (88 atoms, 18 k-points, spin-polarised): 20 h on 16 vCPUs (Intel Xeon).", "Together these used 429 vCPU-hours."]}}